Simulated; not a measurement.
{"material": "amorphous Y₀.₇Hf₀.₃O₁.₆₅ on 4H-SiC", "family": "amorphous insulators on GaN and silicon carbide", "design": {"channel": "4H-SiC", "host": "Y", "guest": "Hf", "share": 0.3, "nitrogen": 0}, "what": "one cell of amorphous Y₀.₇Hf₀.₃O₁.₆₅", "formula": "Hf11Y26O61", "method": "Quenched from the melt with the learned potential PET-MAD, which also gave the vibrations, and relaxed with its cell in r²SCAN (our DFT code). The gap with vibrations is from one snapshot, so its difference from the gap at rest is noisy. A gap is at Γ. It passes over one filled level for every 20 anions, and up to as many empty ones that are spread over fewer than ten atoms. The optical permittivity is from r²SCAN in VASP.", "check_against_measurements": {"summary": "Barriers for holes were compared with 18 photoemission values from three groups, mostly of simple oxides on GaN. A change of insulator within one group's values was 0.63 eV off, against 1.03 eV for predicting no change, but among the metal oxides alone it was hardly better than predicting no change. Barriers for electrons failed the same check (1.6 eV off, no better than no change), and oxynitrides, the interface's own dipole and the other properties are unchecked.", "properties": {"barrier for holes": {"bar": "missed, with an error in a change of 0.63 eV, where 0.5 was allowed and predicting no change gives 1.03", "least_change_taken_as_resolved": "0.65 eV"}}, "failed": {"barrier for electrons": "an error in a change of 1.63 eV, against a bar of 0.50 and 1.60 for predicting no change"}}, "known_limit": "Against 12 measured cases on GaN and SiC, ten of this method's conduction edges were within about 0.8 eV, as often high as low. MgO's was about 3 eV too low, and that of an oxide of Al and Ti 1.5 eV too high. So a change in the barrier for electrons between insulators was no better than predicting none.", "caveats": ["By our own rule, a cell is partly crystallised if its cations' strongest Bragg peak is over half a perfect crystal's. Glassy ones have 0.15 to 0.4 of it, and some lie between.", "The hybrid's gaps of these glasses can miss those of real films by about 2 eV either way. Silica's is 9.9 eV against a measured 8.9 (Afanas'ev and Stesmans, 2000), and MgO's barriers on GaN are 2.3 eV for holes and 0.1 for electrons, against a measured 1.2 and 2.8 (Supardan and colleagues, 2019)."], "quench_ps": 13.8, "partly_crystallised": false, "density_g_cm3": 6.144, "optical_permittivity_zz": 3.853, "gap_ev": {"r2scan": 4.399, "hse06": 5.391, "dielectric_dependent_pbe0": 6.215, "dielectric_dependent_pbe0_with_vibrations": 5.748}, "cations": {"Hf": {"anions_around": 5.909, "median_bond_angstrom": 2.084}, "Y": {"anions_around": 6.538, "median_bond_angstrom": 2.297}}, "largest_force_left_ev_angstrom": 0.03, "structure_from_learned_potential": {"lattice_angstrom": [[11.273, 0.0, 0.0], [0.0, 11.273, 0.0], [0.0, 0.0, 11.273]], "sites_fractional": [["O", 0.0635, 0.8733, 0.0833], ["Hf", 0.735, 0.9918, 0.7811], ["Hf", 0.5191, 0.3239, 0.1865], ["O", 0.0155, 0.8005, 0.3461], ["Y", 0.7321, 0.9349, 0.5059], ["Y", 0.9947, 0.0794, 0.4814], ["O", 0.3555, 0.0397, 0.3686], ["O", 0.6904, 0.0859, 0.6366], ["Y", 0.6958, 0.5233, 0.8791], ["O", 0.838, 0.7438, 0.4788], ["O", 0.2736, 0.7181, 0.0031], ["O", 0.0621, 0.3382, 0.9368], ["O", 0.2168, 0.0914, 0.0838], ["O", 0.3374, 0.4531, 0.4954], ["Y", 0.4053, 0.5974, 0.0687], ["Y", 0.0554, 0.9972, 0.7764], ["O", 0.3907, 0.282, 0.3016], ["O", 0.018, 0.8163, 0.8273], ["O", 0.3452, 0.576, 0.2712], ["Hf", 0.57, 0.0169, 0.9961], ["O", 0.5413, 0.9765, 0.8188], ["Y", 0.2051, 0.7279, 0.8152], ["O", 0.5836, 0.571, 0.4901], ["O", 0.1861, 0.1423, 0.8068], ["O", 0.0791, 0.0381, 0.3133], ["O", 0.8503, 0.0038, 0.3595], ["O", 0.3154, 0.57, 0.7119], ["O", 0.8903, 0.2345, 0.5185], ["O", 0.8421, 0.6101, 0.7882], ["Y", 0.4794, 0.4769, 0.6385], ["O", 0.9041, 0.9577, 0.6089], ["Y", 0.7517, 0.2739, 0.6621], ["O", 0.1369, 0.9595, 0.5871], ["Y", 0.4618, 0.9177, 0.2567], ["O", 0.7901, 0.6092, 0.0358], ["O", 0.5945, 0.6064, 0.7259], ["O", 0.5853, 0.3159, 0.5457], ["Y", 0.877, 0.2295, 0.9655], ["Hf", 0.2412, 0.9038, 0.0527], ["O", 0.1421, 0.2837, 0.3793], ["Y", 0.7509, 0.6431, 0.622], ["Y", 0.3536, 0.0304, 0.7797], ["Hf", 0.5519, 0.2785, 0.9249], ["O", 0.5537, 0.6552, 0.9571], ["Y", 0.95, 0.7324, 0.9859], ["Y", 0.6706, 0.7612, 0.0943], ["O", 0.4202, 0.9423, 0.0451], ["Y", 0.2291, 0.1402, 0.2707], ["O", 0.4163, 0.1692, 0.9051], ["O", 0.8092, 0.4543, 0.5775], ["Y", 0.7208, 0.1016, 0.2435], ["Y", 0.6875, 0.4239, 0.4244], ["O", 0.4335, 0.3828, 0.0356], ["O", 0.3972, 0.0603, 0.6008], ["O", 0.0791, 0.6512, 0.6704], ["O", 0.5589, 0.1681, 0.1062], ["Y", 0.4857, 0.1562, 0.4724], ["Hf", 0.515, 0.6454, 0.3371], ["O", 0.603, 0.0327, 0.3865], ["Y", 0.9846, 0.3944, 0.4596], ["O", 0.8332, 0.358, 0.8225], ["O", 0.0644, 0.5789, 0.9348], ["Y", 0.2331, 0.2367, 0.9586], ["O", 0.678, 0.1469, 0.8995], ["Hf", 0.259, 0.418, 0.3357], ["O", 0.2025, 0.4, 0.1526], ["Y", 0.0235, 0.7989, 0.5539], ["Hf", 0.8758, 0.6887, 0.3062], ["O", 0.9166, 0.3648, 0.1166], ["Hf", 0.9627, 0.9539, 0.2091], ["Y", 0.322, 0.8936, 0.5238], ["Y", 0.9877, 0.4794, 0.7779], ["O", 0.6703, 0.3727, 0.0283], ["O", 0.7003, 0.8856, 0.9363], ["O", 0.0878, 0.4263, 0.6173], ["O", 0.854, 0.8089, 0.1684], ["Hf", 0.2029, 0.5594, 0.5741], ["O", 0.5763, 0.374, 0.7836], ["O", 0.3633, 0.826, 0.7101], ["Y", 0.7665, 0.4693, 0.1639], ["O", 0.8578, 0.5046, 0.3405], ["O", 0.6765, 0.2882, 0.2802], ["O", 0.4685, 0.7976, 0.415], ["O", 0.2199, 0.918, 0.875], ["Hf", 0.0571, 0.4627, 0.0767], ["O", 0.4961, 0.7321, 0.179], ["O", 0.6915, 0.8377, 0.6801], ["O", 0.273, 0.8556, 0.225], ["O", 0.8783, 0.0856, 0.1224], ["Y", 0.1747, 0.7033, 0.2878], ["O", 0.0126, 0.6146, 0.1775], ["O", 0.1278, 0.5272, 0.3947], ["Y", 0.5343, 0.779, 0.794], ["O", 0.8873, 0.0797, 0.8316], ["O", 0.6956, 0.6765, 0.2826], ["O", 0.57, 0.4854, 0.2448], ["O", 0.6319, 0.9496, 0.1536], ["O", 0.2103, 0.7281, 0.4867]]}, "structure_after_r2scan": {"lattice_angstrom": [[11.279, 0.108, -0.379], [0.108, 11.22, 0.058], [-0.379, 0.058, 11.228]], "sites_fractional": [["O", 0.0453, 0.8788, 0.0721], ["Hf", 0.7089, 0.9754, 0.7974], ["Hf", 0.5079, 0.3289, 0.193], ["O", 0.0194, 0.8032, 0.3484], ["Y", 0.7426, 0.9338, 0.505], ["Y", 0.0019, 0.0899, 0.468], ["O", 0.3644, 0.043, 0.3749], ["O", 0.6749, 0.0721, 0.6315], ["Y", 0.7006, 0.5154, 0.8763], ["O", 0.8452, 0.7486, 0.4786], ["O", 0.2684, 0.7274, 0.0138], ["O", 0.0543, 0.3435, 0.9374], ["O", 0.1974, 0.1016, 0.0812], ["O", 0.3418, 0.4449, 0.5057], ["Y", 0.4089, 0.597, 0.0657], ["Y", 0.0345, 0.0083, 0.7704], ["O", 0.3924, 0.2867, 0.3095], ["O", 0.0095, 0.8208, 0.7967], ["O", 0.3499, 0.5747, 0.2811], ["Hf", 0.5306, 0.0285, 0.0019], ["O", 0.5351, 0.9335, 0.8497], ["Y", 0.1933, 0.7354, 0.8239], ["O", 0.6063, 0.5494, 0.4755], ["O", 0.1705, 0.1483, 0.7982], ["O", 0.08, 0.0402, 0.3061], ["O", 0.8526, 0.0091, 0.3533], ["O", 0.3508, 0.5887, 0.7118], ["O", 0.8838, 0.2448, 0.5092], ["O", 0.8476, 0.6152, 0.8005], ["Y", 0.4991, 0.4656, 0.6254], ["O", 0.9158, 0.9746, 0.595], ["Y", 0.7772, 0.2336, 0.6749], ["O", 0.1446, 0.9719, 0.5842], ["Y", 0.4638, 0.9171, 0.2619], ["O", 0.7875, 0.6048, 0.0363], ["O", 0.6103, 0.5979, 0.7126], ["O", 0.6118, 0.3062, 0.5606], ["Y", 0.8681, 0.2395, 0.9766], ["Hf", 0.2226, 0.9068, 0.0604], ["O", 0.1458, 0.2819, 0.3845], ["Y", 0.7639, 0.6494, 0.6244], ["Y", 0.3266, 0.0269, 0.7719], ["Hf", 0.5428, 0.2802, 0.9285], ["O", 0.545, 0.6537, 0.9454], ["Y", 0.9248, 0.7397, 0.9534], ["Y", 0.6697, 0.7612, 0.085], ["O", 0.3942, 0.962, 0.0707], ["Y", 0.2286, 0.1417, 0.2706], ["O", 0.409, 0.1563, 0.9048], ["O", 0.8554, 0.47, 0.5934], ["Y", 0.7155, 0.106, 0.2371], ["Y", 0.7295, 0.4018, 0.4481], ["O", 0.4198, 0.3748, 0.0291], ["O", 0.4084, 0.0511, 0.6105], ["O", 0.0884, 0.6481, 0.6686], ["O", 0.5498, 0.1765, 0.1124], ["Y", 0.5079, 0.1433, 0.4935], ["Hf", 0.5277, 0.6407, 0.3303], ["O", 0.6086, 0.0301, 0.3784], ["Y", 0.0075, 0.4002, 0.4719], ["O", 0.8264, 0.3584, 0.8201], ["O", 0.0654, 0.5863, 0.933], ["Y", 0.2252, 0.2414, 0.9548], ["O", 0.6531, 0.1326, 0.9007], ["Hf", 0.2616, 0.419, 0.3415], ["O", 0.1994, 0.4049, 0.1589], ["Y", 0.0333, 0.8054, 0.556], ["Hf", 0.8841, 0.6862, 0.3059], ["O", 0.9162, 0.3728, 0.1173], ["Hf", 0.9556, 0.9526, 0.2054], ["Y", 0.3188, 0.8995, 0.5145], ["Y", 0.989, 0.4768, 0.7724], ["O", 0.6812, 0.3597, 0.0199], ["O", 0.7624, 0.8571, 0.9253], ["O", 0.1167, 0.4244, 0.634], ["O", 0.8467, 0.8098, 0.1752], ["Hf", 0.2205, 0.5639, 0.5846], ["O", 0.5567, 0.3794, 0.7929], ["O", 0.3373, 0.8328, 0.7099], ["Y", 0.7592, 0.4691, 0.1706], ["O", 0.8677, 0.4993, 0.3452], ["O", 0.6745, 0.3009, 0.2817], ["O", 0.4804, 0.7882, 0.417], ["O", 0.2022, 0.9244, 0.8801], ["Hf", 0.0523, 0.4723, 0.0771], ["O", 0.4961, 0.738, 0.1745], ["O", 0.6837, 0.8354, 0.6751], ["O", 0.2651, 0.8632, 0.2377], ["O", 0.8667, 0.0905, 0.1196], ["Y", 0.1785, 0.7029, 0.2921], ["O", 0.0163, 0.6146, 0.1876], ["O", 0.1358, 0.5301, 0.4047], ["Y", 0.5064, 0.7486, 0.77], ["O", 0.8622, 0.0946, 0.814], ["O", 0.7023, 0.6632, 0.2716], ["O", 0.5538, 0.4992, 0.1988], ["O", 0.6264, 0.9514, 0.1391], ["O", 0.2172, 0.7303, 0.4913]]}, "run_times": ["r²SCAN and HSE06 on the channel's crystal in our DFT code (8 atoms): 8 s on 16 vCPUs (Intel Xeon).", "melt, quench and vibrations of the glass with PET-MAD, 6 runs (98 atoms): 1,055 to 2,148 s each on 4 vCPUs (AMD EPYC, Intel Xeon).", "r²SCAN relaxation of the glass in our DFT code, 6 runs (98 atoms): 150 to 453 s each on 16 vCPUs (AMD EPYC, Intel Xeon).", "levels of the glass in our DFT code, once with HSE06 and twice with dielectric-dependent PBE0, 6 runs (98 atoms): 297 to 705 s each on 16 vCPUs (AMD EPYC, Intel Xeon).", "melt and quench of the insulator on the channel with PET-MAD, 10 runs (270 atoms): 966 to 1,802 s each on 16 vCPUs (AMD EPYC, Intel Xeon).", "r²SCAN relaxation of the stack in our DFT code, 10 runs (366 atoms): 234 to 799 s each on 16 vCPUs (AMD EPYC, Intel Xeon)."]}